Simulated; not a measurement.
{"formula": "La3BiSe6", "space_group": "Cmc2_1", "property": "band gap under pressure", "method": {"name": "r²SCAN+rVV10, from cells of slightly less and more volume with the shape and atoms relaxed, at 0 K", "program": "dft", "known_error": "In our tests of r²SCAN on nine mostly stiff crystals without moments, the gap's dE/d ln V was on average 1.0 eV from the measured one and its dE/dP 7 meV per GPa, though a soft crystal's error per GPa can be many times that."}, "notes": ["The slopes leave out spin–orbit coupling, which can change them.", "The remaining notes are on the crystal's structure and ground state.", "Without spin–orbit coupling, the gap in r²SCAN+rVV10 of a compound of Pb, Bi or Po can be far wider than the real one, as it is in PbTe and Bi₂Te₃.", "With spin–orbit coupling a gap in r²SCAN+rVV10 is usually too narrow, so it needn't be nearer the real one than the gap without."], "caution": "Some of these results are doubtful; see the notes after them.", "structure": {"cell": {"a": 11.533, "b": 14.451, "c": 7.329}, "sites": [["La", "4a", 0, 0.0972, 0], ["La", "8b", 0.185, 0.3992, 0.0965], ["Bi", "4a", 0, 0.324, 0.6147], ["Se", "4a", 0, 0.2675, 0.2442], ["Se", "4a", 0, 0.4919, 0.855], ["Se", "8b", 0.1645, 0.0303, 0.2957], ["Se", "8b", 0.1686, 0.2369, 0.8104]], "relaxed_in": "r²SCAN+rVV10", "starting_structure": "a calculated one from the Alexandria database"}, "values": {"gap_slope_with_pressure_meV_per_GPa": -57.6, "gap_slope_with_log_volume_eV": 2.83, "least_direct_gap_slope_with_log_volume_eV": 1.63, "hydrostatic_bulk_modulus_GPa": 49.2}, "ground_state": {"method": "r²SCAN+rVV10", "program": "dft", "energy_above_hull_meV_per_atom": 58, "band_gap_eV": 1.61, "band_gap_with_spin_orbit_eV": 1.34, "magnetic_order": "none"}, "notes_on_the_results": {"notes": ["With 2% less and more volume (steps of 0.02 in ln V), and the shape and atoms relaxed, the pressure changes by +1.03 and −0.94 GPa, which is a bulk modulus of 49.2 GPa. Each 1% of volume changes a by 0.34%, b by 0.34% and c by 0.32%.", "The r²SCAN+rVV10 gap changes by −57 meV when squeezed and by +56 meV when stretched, so dE/d ln V is 2.83 eV and dE/dP is −57.6 meV per GPa.", "The least direct gap changes by −32 meV when squeezed and by +33 meV when stretched, so its dE/d ln V is 1.63 eV and its dE/dP is −33.2 meV per GPa.", "Its elastic constants didn't settle whether the structure is mechanically stable, and these results are for it with its symmetry kept.", "The remaining notes are on the crystal's structure and ground state.", "The ground state's band edges weren't searched for again with spin–orbit coupling, so its gap with that may be too wide."]}, "run_times": {"this_property": ["r²SCAN+rVV10 relaxation in a fixed cell, 6 runs (20 atoms, 75 k-points): from 35 s (3 steps) to 2.6 min (5 steps) on 16 vCPUs, summing to 9.5 min.", "r²SCAN+rVV10 single point with band energies, 3 runs (20 atoms, bands at 33 k-points): from 18 s (16 k-points) to 49 s (3×3×3 k-mesh) on 16 vCPUs, summing to 1.7 min.", "Together these used 3.0 vCPU-hours."]}}